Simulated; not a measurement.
{"formula": "Li3Tb2YSe6", "space_group": "C2/m", "property": "band gap", "method": {"name": "HSE06, without phonons or spin–orbit coupling", "program": "our DFT code", "known_error": "In our tests on six semiconductors with 4f electrons in the core, HSE06's gap was narrower than the measured one, mostly an edge of absorption, by 0.35 eV on average and by up to 0.6."}, "notes": ["HSE06's band edges were sought on its k-mesh, at points where the ground state's bands lie at or near their edges, and where its own levels pointed to a narrower gap. So a place that symmetry doesn't fix is usually taken from those bands, and is only rough.", "Real 4f levels can lie within the gap, and absorb light below it.", "Coordinates of k are in the reciprocal axes of the conventional cell.", "The remaining notes are on the crystal's structure and ground state.", "Tb is calculated as trivalent, with its 4f electrons held in the core, so their moment and levels are left out. Its PAW file is pslibrary's, regenerated with an added f projector that was set by agreement with VASP."], "structure": {"cell": {"a": 7.051, "b": 12.211, "c": 6.906, "beta": 109.9}, "sites": [["Li", "2a", 0, 0, 0], ["Li", "4g", 0, 0.3337, 0], ["Tb", "4h", 0, 0.1667, 0.5], ["Y", "2d", 0, 0.5, 0.5], ["Se", "4i", 0.2513, 0, 0.7519], ["Se", "8j", 0.2496, 0.1663, 0.2479]], "relaxed_in": "r²SCAN", "starting_structure": "a calculated one from the Alexandria database"}, "values": {"band_gap_eV": 2.34, "gap_type": "indirect", "valence_top_at": "Γ", "conduction_bottom_at": "zone-boundary point k = (0, 1, 0)", "least_direct_gap_eV": 2.93, "least_direct_gap_at": "near k = (0.01, 0.74, 0)"}, "ground_state": {"method": "r²SCAN", "program": "our DFT code", "energy_above_hull_meV_per_atom": 0, "band_gap_eV": 1.94, "magnetic_order_without_4f_moments": "none"}, "run_times": {"this_property": ["Our DFT code, HSE06 single point with band energies (12 atoms, 36 k-points, bands at 3 k-points): 2.2 min on 16 vCPUs (Intel Xeon)."]}}